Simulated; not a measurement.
{"formula": "Fe2Co5", "space_group": "P-1", "property": "magnetic moments under pressure", "method": {"name": "r²SCAN, from cells of slightly less and more volume with the shape and atoms relaxed, at 0 K", "program": "dft", "known_error": "In our tests of r²SCAN on three strongly magnetic metals, the net moment's fall with pressure was within 12% of the measured one in two of them, but three times too small in YFe₂, and in 29 crystals whose d ln m/d ln V was 1 or more, another meta-GGA found no magnetic order in half, and typically differed by a factor of two in the rest."}, "notes": ["The remaining notes are on the crystal's structure and ground state.", "r²SCAN puts the magnetic metals Cr, Fe and Co too low in energy beside many of their compounds, so one that has been made can seem unstable, most of all where that element is among its competing phases.", "r²SCAN can give a metal moments that are too large, or that the real one lacks, and can choose the wrong order."], "structure": {"cell": {"a": 2.444, "b": 6.14, "c": 6.139, "alpha": 118.18, "beta": 97.56, "gamma": 97.8}, "sites": [["Fe", "2i", 0.4226, 0.7171, 0.5715], ["Co", "1a", 0, 0, 0], ["Co", "2i", 0.1415, 0.573, 0.8568], ["Co", "2i", 0.291, 0.1447, 0.7157]], "relaxed_in": "r²SCAN", "starting_structure": "a calculated one from the Alexandria database"}, "values": {"log_moment_slope_with_log_volume": 0.4, "hydrostatic_bulk_modulus_GPa": 202}, "ground_state": {"method": "r²SCAN", "program": "dft", "energy_above_hull_meV_per_atom": 48, "magnetic_order": "ferromagnetic"}, "notes_on_the_results": {"notes": ["With 2% less and more volume (steps of 0.02 in ln V), and the shape and atoms relaxed, in the same magnetic order, the pressure changes by +4.22 and −3.84 GPa, which is a bulk modulus of 202 GPa. Each 1% of volume changes a by 0.32%, b by 0.34% and c by 0.33%, and the angles too.", "The integral of the spin density's size, which is 2.43 μB per atom, changes by −0.81% when squeezed and by +0.80% when stretched, so d ln m/d ln V is 0.40. The net moment changes by −0.099 and +0.096 μB per formula unit.", "The remaining notes are on the crystal's structure and ground state.", "Another structure of this formula, one from Alexandria in space group C2/m, lies 37 meV per atom below the crystal."]}, "run_times": {"this_property": ["r²SCAN relaxation in a fixed cell, 9 runs (7 atoms, 1,280 k-points, spin-polarised): from 34 s (2 steps) to 2.4 min (3 steps) on 16 vCPUs, summing to 12 min."]}}